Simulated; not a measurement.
{"formula": "Ru2FeGa", "space_group": "Fm-3m", "property": "optical response and colour of a metal", "method": {"name": "r²SCAN", "program": "dft", "known_error": "In our tests on 21 metals, its reflectance near 633 nm missed the measured one by 4 percentage points in the median, but by 19 to 28 in copper, TiN and AuAl₂, and in an earlier test by 38 in VN."}, "notes": ["The spectrum is that of independent particles, without local fields or spin–orbit coupling. The free electrons' damping isn't calculated, but taken as 0.1 eV. The transitions between bands are smeared by 0.1 eV, and their lifetimes, which would smooth peaks and dips, are left out.", "A reflectance is a flat surface's at normal incidence, and the colour is that of its mirror reflection in daylight. They and ε are means over polarisations. The film is free-standing and has that mean ε, and the sunlight is AM1.5G. The sphere is far smaller than the wavelength, and a value for a range is a mean over photon energy. The dip is the lowest clear local minimum from 390 to 750 nm, and its place is only rough.", "These are the figures of the magnetic order that is given, and can change much with that order. The plasma energy and colour can be far off if the moments are false. Its magnetic order, with its orbitals, has less symmetry than the structure, and so adds to any difference between polarisations. Domains, or warmth, would average that part out.", "The lowest plasmon is taken as the first energy at which ε₁ rises through zero with an ε₂ under 2, or under 5 if that zero is sharp. The strongest peak of energy loss can lie far higher. Over 8 eV ε₁ often grazes zero, so the plasmon can be many eV wide, and another zero could have counted. Its energy hasn't been tested against measurement.", "The remaining notes are on the crystal's structure and ground state.", "r²SCAN can give a metal moments that are too large, or that the real one lacks, and can choose the wrong order."], "caution": "The crystal's structure or ground state is in some doubt; see the notes after the results.", "structure": {"cell": {"a": 5.952}, "sites": [["Ru", "8c", 0.25, 0.25, 0.25], ["Fe", "4a", 0, 0, 0], ["Ga", "4b", 0.5, 0.5, 0.5]], "relaxed_in": "r²SCAN", "starting_structure": "a calculated one from the Materials Project"}, "values": {"unscreened_plasma_energy_of_free_electrons_eV": 4.19, "polarisation_of_plasmon_and_onset": "in the direction in which the crystal conducts best", "lowest_plasmon_eV": 19.98, "interband_onset_eV": null, "reflectance_percent": {"450 nm": 62, "550 nm": 58, "633 nm": 62, "650 nm": 62}, "permittivity_at_633_nm": {"ε1": 0.51, "ε2": 34}, "dip_in_reflectance": {"wavelength_nm": 530, "reflectance_percent": 57}, "interband_ε2": {"0.5 eV": 45, "0.75 eV": 32, "1 eV": 29, "1.25 eV": 32, "1.5 eV": 38, "2 eV": 33, "3 eV": 21, "5 eV": 7.5}, "colour_CIELAB": {"L*": 82, "a*": 3, "b*": -2, "C*": 4}, "sunlight_absorbed_by_an_opaque_piece_percent": 39, "daylight_through_a_10_nm_film_percent": 14, "width_of_hyperbolic_range_eV": null, "absorption_of_a_small_sphere_in_water_um2_per_um3": {"400 to 700 nm": 9.6, "700 to 1350 nm": 3.4}, "mean_interband_ε2_from_800_to_2500_nm": 34}, "ground_state": {"method": "r²SCAN", "program": "dft", "energy_above_hull_meV_per_atom": 0, "magnetic_order": "antiferromagnetic"}, "notes_on_the_results": {"notes": ["The free electrons' plasma energy is 4.19 eV (4.6 at 39° from b, 4.6 at 37° from a and 3.2 at 55° from c). The plasmon is given for light polarised in the direction in which the crystal conducts best. That polarisation's ε₁ first rises through zero at 1.02 eV, but with an ε₂ of 27 that is too damped to count as a plasmon. The lowest zero that is sharp, or has little loss, is the plasmon at 19.98 eV.", "Up to 8 eV, the mean ε₂ of the transitions between bands has local peaks of 41 at 1.6 eV and 7.3 at 6.5 eV. For light polarised in the direction in which the crystal conducts best, the ε₂ of the transitions between bands is already over 1 at 0.3 eV, the lowest energy that is looked at, so no onset is given. A clear window, in which it stays under 1 just above the plasmon, is looked for only where the plasmon lies under 5 eV.", "At 633 nm, by axis, ε is −0.66 + 33i at 45° from a, −0.66 + 33i at 35° from c and 2.9 + 36i at 55° from c.", "The absorption of a small sphere of it in water has no strong, clear peak between 0.5 and 5 eV, but rises to 71 μm² per μm³ by 5 eV. The sphere's plasmon needs ε₁ near −3.5 and a small ε₂.", "From 0.52 eV to 1.01 eV, ε₁ is negative for one polarisation and positive for another, and that is the widest of several such stretches. But to count as hyperbolic it has to be larger in size than ε₂ in both, and no such range is 0.05 eV wide. Within that stretch it comes nearest at 0.73 eV, where ε is −23 + 40i at 40° from c and 17 + 30i at 55° from c.", "The order of its spins splits polarisations that the structure makes alike, so its contrast between polarisations and any hyperbolic range may owe something to that order, and aren't given as values.", "The remaining notes are on the crystal's structure and ground state.", "In its magnetic order, a distortion strains the crystal by up to 0.2%, which is averaged out in the structure that is given."]}, "run_times": {"this_property": ["r²SCAN single point with independent-particle optics (8 atoms, 864 k-points, 127 bands, k·p interpolation between the k-points, spin-polarised): 3.3 min on 4 vCPUs (AMD EPYC)."]}}